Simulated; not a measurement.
{"formula": "CrVO2Br2", "space_group": "Pmm2", "property": "band gap", "method": {"name": "HSE06, without phonons or spin–orbit coupling", "program": "dft", "known_error": "In our tests on 44 magnetic insulators of 3d metals, HSE06 missed the measured gap, mostly an edge of absorption, by 0.7 eV on average, and was usually too wide."}, "notes": ["The least direct gap is taken within one spin.", "HSE06 can hold up moments and open a false gap in a compound that is really a metal, as many with one d electron or a mixed valence are.", "Coordinates of k are in the reciprocal axes of the conventional cell.", "The remaining notes are on the crystal's structure and ground state.", "r²SCAN+U+rVV10 can choose the wrong magnetic order, or give one to a crystal that really has none."], "caution": "The crystal's structure or ground state is in some doubt; see the notes after the results.", "structure": {"cell": {"a": 3.352, "b": 3.821, "c": 8.313}, "sites": [["Cr", "1a", 0, 0, 0], ["V", "1d", 0.5, 0.5, 0.2063], ["O", "1b", 0, 0.5, 0.0561], ["O", "1c", 0.5, 0, 0.1445], ["Br", "1b", 0, 0.5, 0.4321], ["Br", "1c", 0.5, 0, 0.7804]], "relaxed_in": "r²SCAN+U+rVV10 (U = 1 eV on Cr and 1 eV on V)", "starting_structure": "a calculated one from the Open Quantum Materials Database"}, "values": {"band_gap_eV": 2.4, "gap_type": "indirect", "valence_top_at": "zone-boundary point k = (0.5, 0, 0.5)", "conduction_bottom_at": "zone-boundary point k = (0.5, 0.5, 0.5)", "least_direct_gap_eV": 2.48, "least_direct_gap_at": "zone-boundary point k = (0.5, 0.5, 0.5)", "sizes_of_the_largest_moments_within_atomic_spheres_μB": {"Cr": 2.49, "V": 1.54}}, "ground_state": {"method": "r²SCAN+U+rVV10", "program": "dft", "energy_above_hull_meV_per_atom": 43, "band_gap_eV": 0.94, "magnetic_order": "ferromagnetic", "kind_of_order_is_decided_in_this_method": false}, "notes_on_the_results": {"notes": ["Both edges belong to the majority spin.", "The remaining notes are on the crystal's structure and ground state.", "The magnetic order is undecided, since the lowest states are too close to rank with confidence."]}, "run_times": {"this_property": ["HSE06 single point with band energies (6 atoms, 64 k-points, bands at 1 k-point, spin-polarised): 8 s on 16 vCPUs (AMD EPYC)."]}}